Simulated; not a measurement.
{"material": "amorphous Sn₆₆Al₂₈In₆ oxide", "family": "amorphous oxide semiconductors", "design": {"base": "Sn", "second": "Al", "second_percent": 28, "third": "In", "third_percent": 6, "fourth": null, "fourth_percent": 0}, "nominal_atomic_percent": {"Al": 9.89, "In": 2.12, "O": 64.66, "Sn": 23.32}, "method": "One cell of this glass, which learned potentials quenched from the melt and DFT then relaxed. One cell's values scatter about the glass's. Springs kept the hot anions from pairing. So fast a quench leaves more disorder than a real glass has, and the composition may really crystallise or unmix. VASP then calculated the cells in r²SCAN+rVV10 at one k-point, without spin. A cell counts as relaxed if no force is over 0.15 eV/Å. A learned potential proposes how the ions follow a strain or a field, and directions in which it slides are pinned. That can leave one cell's modulus a fifth too high. The moduli are Voigt's averages, an upper bound. Neighbours are counted within 1.32 times the cation's usual distance to its three nearest anions, and their means are over the cations. The mean bond length averages each kind of bond's median. The formation energy is from the elements' crystals and molecules, whose runs had their own cutoff and k-meshes, with no correction. The electrons' responses are plain r²SCAN's. ε∞ is from our DFT code, by perturbation theory on a 3×3×3 mesh, with the cells as VASP had relaxed them. The ions' part of κ is VASP's, with Born charges from a finite field at one k-point. The spectrum is VASP's, of independent electrons on a 3×3×3 mesh, with the empty bands raised by HSE06's shift. Tauc's line is fitted where α is 30,000 to 200,000 per cm, and no gap is given where it ends well below the cells' lowest transitions. The index is at 633 nm, from our DFT code's ε∞, with that spectrum's dispersion.", "check_against_measurements": {"summary": "Against measurements on dense films and bulk glasses of oxides and oxynitrides, this method's mean error, and its root-mean-square error in a change, were: density 1% low and 5% (45 cases); Young's modulus 18% low and 21% (29 cases); index 1% high and 3% (34 cases); dielectric constant κ 3% low and 37% (76 cases); Tauc gap 13% low and 23% (31 cases, and 1 with no value). Over amorphous materials of all sorts, they were 1% high and 2% for 50 bond lengths, and 1% high and 13% for 53 coordination numbers. No formation energy or thermal conductivity was compared. Those cases had ε∞ from VASP's finite field at one k-point, so the index and κ with our DFT code's ε∞ haven't been compared with measurements.", "properties": {"density": {"bar": "met", "least_change_taken_as_resolved": "12%"}, "Young's modulus": {"bar": "missed, with an error in a change of 21% (23% among films), against a bar of 11% and 64% for predicting no change", "least_change_taken_as_resolved": "26%"}, "refractive index": {"bar": "missed, with an error in a change of 4.1% among films, against a bar of 3.5% and 19% for predicting no change", "least_change_taken_as_resolved": "7%"}, "dielectric constant κ": {"bar": "missed, with an error in a change of 37% (45% among films), against a bar of 15% and 90% for predicting no change", "least_change_taken_as_resolved": "57%"}, "mean bond length": {"bar": "missed, with an error in a change of 2.7% among films, against a bar of 2% and 22% for predicting no change", "least_change_taken_as_resolved": "4%"}, "mean coordination number": {"bar": "missed, with an error in a change of 13% (15% among films), against a bar of 10% and 69% for predicting no change", "least_change_taken_as_resolved": "17%"}}}, "atoms_in_the_cell": {"Al": 10, "In": 2, "O": 64, "Sn": 23}, "density_g_per_cm3": 5.911, "youngs_modulus_gpa": 142.002, "mean_coordination": 5.6, "mean_bond_length_angstrom": 2.019, "formation_energy_ev_per_atom": -2.13, "static_dielectric_constant": 13.656, "refractive_index": 2.019, "bulk_modulus_gpa": 138.896, "shear_modulus_gpa": 53.4, "electronic_dielectric_constant": 3.928, "hse06_gap_between_levels_at_gamma_ev": 2.799, "failures": [], "structure_from_the_learned_potential": {"cubic_cell_side_angstrom": 10.62, "positions_angstrom": {"Al": [[7.36, 9.802, 8.642], [7.108, 7.479, 0.292], [7.717, 4.239, 5.698], [0.726, 1.271, 4.55], [7.827, 4.226, 1.291], [0.843, 9.279, 5.356], [6.99, 10.495, 1.204], [1.385, 6.798, 3.555], [9.567, 9.9, 10.305], [0.089, 3.246, 6.983]], "In": [[6.104, 1.195, 5.957], [4.878, 3.858, 7.402]], "O": [[9.51, 5.906, 3.795], [3.887, 4.103, 0.135], [4.913, 7.428, 6.223], [9.462, 4.069, 5.845], [5.44, 0.748, 1.316], [0.378, 2.213, 3.037], [4.362, 1.948, 6.958], [3.754, 2.649, 2.246], [3.127, 1.737, 10.105], [9.527, 2.12, 7.844], [2.347, 0.284, 1.847], [7.383, 0.544, 7.496], [0.905, 2.908, 5.392], [2.559, 0.904, 4.731], [0.561, 7.576, 4.873], [10.508, 0.855, 10.577], [1.135, 3.428, 0.622], [0.417, 10.208, 3.848], [2.222, 8.648, 6.424], [6.898, 3.092, 6.79], [3.124, 4.605, 8.393], [9.204, 9.652, 8.528], [8.193, 4.754, 8.458], [8.47, 0.524, 2.077], [3.041, 7.352, 3.352], [1.311, 5.029, 3.155], [10.224, 6.149, 0.323], [7.848, 7.254, 9.21], [7.339, 3.831, 4.061], [9.391, 1.223, 5.089], [8.495, 3.061, 0.025], [7.067, 10.434, 4.536], [5.012, 4.537, 5.387], [7.517, 5.957, 5.991], [3.259, 7.276, 8.482], [7.386, 8.392, 6.287], [9.659, 9.257, 5.793], [5.91, 2.705, 9.26], [7.712, 6.023, 1.253], [3.13, 8.637, 0.504], [5.319, 6.838, 0.39], [4.159, 5.047, 2.97], [5.878, 8.769, 8.514], [9.263, 3.81, 2.232], [5.217, 1.764, 4.152], [0.624, 7.627, 2.18], [6.379, 8.821, 1.326], [2.381, 5.773, 5.662], [7.666, 10.577, 10.205], [0.831, 6.985, 8.952], [1.525, 2.267, 7.809], [8.553, 8.27, 3.552], [0.834, 0.245, 6.365], [0.376, 4.383, 8.391], [10.074, 6.615, 6.997], [2.989, 10.327, 8.471], [2.571, 6.019, 0.592], [6.242, 3.528, 1.562], [8.824, 8.489, 0.666], [5.632, 7.237, 3.644], [0.706, 9.283, 10.316], [5.568, 5.57, 8.416], [4.766, 10.073, 6.122], [4.588, 9.575, 3.35]], "Sn": [[7.831, 2.821, 8.707], [5.905, 8.846, 4.853], [9.678, 5.936, 8.97], [2.297, 10.524, 10.551], [4.122, 6.203, 4.711], [1.938, 3.353, 9.404], [4.526, 8.059, 1.955], [9.314, 7.033, 2.037], [8.974, 10.273, 3.839], [4.067, 5.914, 9.75], [1.279, 7.472, 0.256], [1.552, 6.831, 7.097], [2.681, 0.979, 6.82], [9.419, 0.303, 6.953], [5.486, 3.612, 3.489], [2.621, 4.304, 1.803], [9.065, 7.275, 5.357], [6.678, 6.956, 7.549], [4.944, 2.412, 0.373], [4.031, 8.855, 7.564], [3.781, 0.761, 3.095], [10.02, 2.202, 1.257], [10.334, 3.974, 3.992]]}}, "structure_relaxed_by_dft": {"cubic_cell_side_angstrom": 10.612, "positions_angstrom": {"Al": [[7.356, 9.792, 8.632], [7.101, 7.476, 0.291], [7.713, 4.234, 5.696], [0.729, 1.271, 4.547], [7.818, 4.225, 1.286], [0.84, 9.267, 5.35], [6.983, 10.491, 1.203], [1.388, 6.791, 3.561], [9.558, 9.894, 10.302], [0.09, 3.248, 6.979]], "In": [[6.104, 1.196, 5.944], [4.868, 3.853, 7.4]], "O": [[9.498, 5.9, 3.8], [3.885, 4.101, 0.131], [4.908, 7.418, 6.22], [9.456, 4.068, 5.846], [5.426, 0.739, 1.306], [0.38, 2.214, 3.034], [4.359, 1.944, 6.951], [3.734, 2.644, 2.243], [3.123, 1.732, 10.094], [9.522, 2.119, 7.835], [2.328, 0.282, 1.847], [7.382, 0.536, 7.479], [0.909, 2.91, 5.388], [2.556, 0.899, 4.726], [0.556, 7.568, 4.871], [10.504, 0.859, 10.559], [1.129, 3.427, 0.621], [0.415, 10.2, 3.842], [2.218, 8.64, 6.42], [6.895, 3.092, 6.789], [3.107, 4.611, 8.384], [9.202, 9.642, 8.524], [8.179, 4.758, 8.46], [8.47, 0.533, 2.063], [3.044, 7.342, 3.347], [1.31, 5.022, 3.163], [10.213, 6.133, 0.33], [7.841, 7.259, 9.202], [7.335, 3.815, 4.062], [9.385, 1.226, 5.082], [8.486, 3.056, 0.022], [7.065, 10.427, 4.523], [5.001, 4.526, 5.383], [7.513, 5.948, 5.989], [3.265, 7.274, 8.475], [7.381, 8.381, 6.28], [9.651, 9.247, 5.794], [5.903, 2.701, 9.251], [7.701, 6.018, 1.251], [3.136, 8.638, 0.501], [5.315, 6.832, 0.39], [4.164, 5.048, 2.958], [5.873, 8.768, 8.509], [9.256, 3.817, 2.225], [5.211, 1.761, 4.145], [0.625, 7.615, 2.187], [6.373, 8.816, 1.324], [2.38, 5.782, 5.648], [7.664, 10.573, 10.196], [0.841, 6.982, 8.955], [1.522, 2.264, 7.799], [8.545, 8.266, 3.547], [0.831, 0.244, 6.355], [0.366, 4.377, 8.393], [10.067, 6.613, 6.994], [2.985, 10.317, 8.463], [2.569, 6.018, 0.6], [6.24, 3.515, 1.564], [8.817, 8.483, 0.667], [5.643, 7.222, 3.641], [0.7, 9.278, 10.316], [5.56, 5.562, 8.415], [4.771, 10.063, 6.11], [4.59, 9.568, 3.344]], "Sn": [[7.825, 2.822, 8.7], [5.905, 8.838, 4.846], [9.671, 5.937, 8.963], [2.292, 10.512, 10.544], [4.125, 6.195, 4.705], [1.932, 3.347, 9.394], [4.525, 8.051, 1.954], [9.306, 7.024, 2.041], [8.966, 10.271, 3.826], [4.062, 5.912, 9.746], [1.276, 7.47, 0.265], [1.559, 6.822, 7.103], [2.68, 0.975, 6.813], [9.415, 0.299, 6.948], [5.48, 3.607, 3.486], [2.617, 4.304, 1.803], [9.055, 7.271, 5.356], [6.673, 6.943, 7.543], [4.935, 2.409, 0.368], [4.034, 8.85, 7.554], [3.771, 0.758, 3.089], [10.02, 2.207, 1.252], [10.318, 3.971, 3.989]]}}, "run_times": ["r²SCAN response to a field in our DFT code, 4 runs (99 to 102 atoms): 26 to 41 s each on one H100."]}